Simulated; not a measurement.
{"formula": "Ti3Cu4Si2", "space_group": "P-62m", "property": "electric field gradients and quadrupole couplings", "method": {"name": "r²SCAN", "program": "dft", "known_error": "In our tests on 74 crystals, 83 quadrupole couplings of various elements lay typically 10% from the measured ones, and within 25% four times in five, though small ones can be far off."}, "notes": ["The gradients are for atoms at rest. Vzz is the tensor's principal value of largest size. A coupling is the size of eQVzz/h, for the isotope's tabulated quadrupole moment Q (Stone, IAEA, INDC(NDS)-0833, 2021). A site's number counts its element's sites in the structure's order."], "caution": "Some of these results are doubtful; see the notes after them.", "values": {"sites": {"Ti": {"Vzz_1e21_V_per_m2": -1.7, "asymmetry": 0.05, "isotope": "49Ti", "quadrupole_coupling_size_MHz": 10.2, "highest_NQR_line_MHz": 2.18}, "Cu1": {"Vzz_1e21_V_per_m2": -7.09, "asymmetry": 0.0, "Vzz_axis": "along c", "isotope": "63Cu", "quadrupole_coupling_size_MHz": 37.7, "highest_NQR_line_MHz": 18.9}, "Cu2": {"Vzz_1e21_V_per_m2": -2.25, "asymmetry": 0.85, "Vzz_axis": "along c", "isotope": "63Cu", "quadrupole_coupling_size_MHz": 11.9, "highest_NQR_line_MHz": 6.66}, "Si": {"Vzz_1e21_V_per_m2": -1.19, "asymmetry": 0.0}}}, "structure": {"cell": {"a": 6.063, "c": 3.816}, "sites": [["Ti", "3f", 0.417, 0, 0], ["Cu", "1a", 0, 0, 0], ["Cu", "3g", 0.7523, 0, 0.5], ["Si", "2d", "1/3", "2/3", 0.5]], "relaxed_in": "r²SCAN", "starting_structure": "a calculated one from the Alexandria database"}, "ground_state": {"method": "r²SCAN", "program": "dft", "energy_above_hull_meV_per_atom": 9, "magnetic_order": "none"}, "notes_on_the_results": {"notes": ["By Löwdin's projections, Cu1's d orbitals hold 9.68 electrons, and dxy + dx²−y² − (dxz + dyz)/2 − dz² is −0.05, with z along the axis of Vzz; Cu2's d orbitals hold 9.68 electrons, and dxy + dx²−y² − (dxz + dyz)/2 − dz² is −0.02, with z along the axis of Vzz. These counts move charge from anions to cations, so they compare only between sites with like neighbours, and to about 0.03 electron. A positive imbalance makes Vzz more positive, but uneven p orbitals, which aren't counted, often outweigh it.", "At Ti and Si, a coarser mesh of k-points may change the gradient by up to a quarter, or by 0.04 × 10²¹ V/m² where it is small.", "Where the asymmetry is near 1, Vzz's sign and axis say little."]}, "run_times": {"this_property": ["r²SCAN single point with electric field gradients (9 atoms, 4,116 k-points): 22 s on 16 vCPUs (AMD EPYC).", "r²SCAN single point with electric field gradients (9 atoms, 2,057 k-points): 40 s on 4 vCPUs (AMD EPYC).", "r²SCAN single point (9 atoms, 832 k-points): 34 s on 4 vCPUs (AMD EPYC).", "Together these used 11 vCPU-minutes."]}}